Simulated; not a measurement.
{"material": "amorphous SiO₂/largely crystalline HfO₂ with an oxide layer of 75% Sc and 25% In", "family": "dipole layers between amorphous silica and largely crystalline hafnia", "design": {"dopant": "Sc", "codopant": "In", "share": 25}, "added_cations_1e14_per_cm2": {"In": 1.81, "Sc": 5.44}, "method": "Learned potentials made this structure. NEP89 quenched the two films, and PET-MAD relaxed them, and then, with every mass set to 25 u, melted the middle of the stack at 5000 K, held it at 3200 K for 4.5 ps, cooled it to 1400 K in 9 ps and then to 100 K, and relaxed it. r²SCAN at 500 eV (PAW, Γ point, dipole correction) then relaxed it for up to 12 steps, towards 0.12 eV/Å. Atoms tagged 0 stayed where the potentials put them, and those tagged 2 moved as one body. The undoped stacks' and crystalline oxides' values were calculated beforehand in the DFT code, with the same PAW files. A threshold shift is the vacuum step of a blank, which is the same stack with a layer of HfO₂, less this stack's.", "check_against_measurements": "This method missed its check: for six elements, differences between mean shifts were 0.32 V off, where 0.25 was allowed and predicting no change gives 0.44. That supports a large change's direction, and not its size. The other quantities are unchecked. No measured shift was compared for In. Measured with Sc alone, in other stacks: −0.05 V for a whole film of its oxide, with fixed charge taken out (Adachi et al., ECS Transactions 11(4), 157, 2007).", "limits": "There is no silicon channel, gate metal or fixed charge, and the layer was put at the interface by hand. The potentials have no explicit long-range electrostatics. PET-MAD's energies favour large dipoles more than r²SCAN's do, so it probably exaggerates differences between layers. The slab's free faces can set its gap. The melt's height is fixed by an assumed volume for each oxide, which the added thickness mostly repeats.", "note": "This is one small glass. Its step scatters from glass to glass by 0.6 to 1.2 V, depending on the layer, so only the mean of many is a prediction. A state's shares are as the DFT code divides it among the atoms, and another division would give other shares.", "zero_of_the_shifts": "The blank only adds HfO₂ to HfO₂, which should shift nothing, yet its vacuum step lies 0.26 ± 0.05 V from that of the stack with no layer, for an unknown cause. So the zero of these shifts is unsure by about that much, and those from the blank were mostly more negative than the measured ones. This layer's mean shift is negative from the blank and positive from the stack with no layer, so the calculation doesn't show which way it moves a threshold.", "threshold_shift_of_all_cells_V": {"mean": -0.006, "standard_error": 0.071, "cells": 124, "mean_from_the_stack_with_no_layer": 0.261}, "r2SCAN": {"vacuum_step_hafnia_less_silica_eV": -1.136, "slab_gap_eV": 4.059, "highest_filled_state_shares": {"O": 0.95, "Si": 0.0, "Hf": 0.05, "Sc": 0.0, "In": 0.0}, "lowest_empty_state_shares": {"O": 0.46, "Si": 0.02, "Hf": 0.31, "Sc": 0.13, "In": 0.08}, "threshold_shift_V": -0.23, "largest_force_left_eV_per_angstrom": 0.096, "dopants": {"In": {"effective_coordination_number": 5.13, "oxygen_bond_angstrom": 2.141, "share_of_its_oxygens_on_Si": 0.56, "share_of_its_oxygens_on_Hf": 0.33}, "Sc": {"effective_coordination_number": 5.04, "oxygen_bond_angstrom": 2.084, "share_of_its_oxygens_on_Si": 0.48, "share_of_its_oxygens_on_Hf": 0.56}}, "Si_O_Si_bridges": 40, "oxygens_on_one_Si": 17, "O_O_bonds": 0}, "structure_from_the_learned_potentials": {"cell_angstrom": [10.5, 10.5, 29.0], "elements": "O O O O O Si Si O Si Si Si Si O O O O O O Si O O O Si O Si Si O Si Si O O O O O O Si O O O O Si O O O O Si Si Si O O O Si Si Si O O O O O O O Si O O O Si O O Si Si O O Hf O O O Hf Hf O O O O Hf O O Hf O O Hf O Hf O O O Hf O O O O O Hf Hf O O O O O O O Hf O O O O O O O Hf Hf Hf Hf O O O O O Hf O O Hf Hf O O Hf Hf O O Hf Hf O Hf Hf O O O Sc O Sc Sc O In O O O O Sc Sc In O O Sc O O O", "tags": "00011101110100101100001110110011101000110001010010101100001001111000111112211211212111211122221112222112222221121112112221112222221211211211122111111111111111111111", "positions_angstrom": [[0.65, 7.372, 8.764], [7.923, 1.244, 8.992], [8.606, 9.774, 5.98], [0.391, 2.884, 15.159], [3.809, 5.884, 13.165], [7.587, 7.055, 10.168], [7.054, 9.508, 6.422], [6.575, 8.02, 10.96], [8.3, 2.782, 9.345], [2.301, 6.45, 12.811], [3.577, 5.791, 7.354], [4.52, 6.234, 14.589], [9.646, 9.429, 8.287], [1.666, 3.479, 5.428], [1.044, 5.832, 13.681], [0.365, 2.667, 7.526], [8.536, 4.153, 12.84], [0.444, 3.375, 12.605], [6.63, 6.561, 7.158], [2.725, 1.775, 7.049], [2.504, 6.864, 6.755], [7.392, 6.573, 8.602], [0.505, 2.912, 11.061], [1.137, 1.398, 11.386], [4.5, 3.417, 12.161], [6.426, 0.661, 8.73], [5.581, 0.274, 10.022], [7.361, 4.297, 11.763], [10.016, 9.482, 6.719], [9.395, 3.806, 5.655], [9.715, 2.772, 10.129], [7.592, 5.738, 11.096], [5.058, 9.836, 12.496], [0.58, 0.2, 6.536], [4.688, 1.863, 11.725], [1.262, 1.297, 7.539], [8.175, 3.65, 7.968], [7.003, 2.709, 5.728], [7.272, 3.279, 10.49], [2.139, 6.177, 11.228], [0.353, 3.848, 6.379], [1.536, 0.612, 8.967], [5.041, 6.431, 7.446], [3.113, 10.298, 10.9], [3.737, 4.37, 6.609], [7.065, 4.346, 15.816], [5.783, 1.675, 6.038], [3.136, 2.977, 6.044], [5.953, 4.063, 12.544], [4.432, 2.27, 5.311], [3.239, 6.282, 15.644], [7.929, 3.869, 6.381], [2.643, 4.95, 10.279], [1.603, 0.11, 10.476], [6.676, 9.743, 7.995], [6.801, 7.912, 6.252], [5.627, 1.62, 7.672], [6.175, 0.134, 5.596], [6.686, 6.65, 19.963], [0.434, 5.36, 6.996], [0.163, 8.031, 6.302], [10.232, 8.491, 9.487], [0.612, 9.341, 10.568], [3.959, 4.252, 10.884], [5.259, 7.67, 14.342], [0.928, 6.899, 7.208], [2.892, 5.455, 8.786], [7.207, 5.324, 6.271], [4.602, 0.325, 11.292], [9.39, 9.922, 14.52], [1.501, 3.815, 10.196], [7.701, 5.752, 15.091], [9.947, 4.436, 14.204], [1.485, 0.191, 21.676], [10.229, 8.296, 23.687], [8.25, 6.825, 17.877], [6.462, 7.938, 18.29], [3.232, 1.608, 22.16], [5.358, 5.027, 15.369], [4.955, 6.48, 17.9], [6.733, 0.238, 23.631], [0.785, 1.172, 17.576], [10.23, 6.856, 22.163], [6.21, 2.792, 16.007], [6.76, 4.082, 19.91], [8.272, 5.333, 19.363], [4.98, 7.971, 21.873], [3.336, 1.284, 19.963], [1.475, 0.705, 19.498], [4.666, 8.957, 18.512], [4.981, 9.444, 23.262], [8.492, 5.442, 21.677], [3.231, 0.238, 23.633], [8.478, 7.968, 21.875], [9.798, 2.401, 16.824], [5.506, 0.975, 17.783], [2.248, 5.173, 18.016], [6.727, 8.297, 23.689], [4.981, 2.722, 21.87], [6.733, 5.487, 23.632], [4.982, 4.194, 23.26], [4.981, 5.407, 19.652], [9.767, 9.663, 18.584], [10.234, 5.487, 23.637], [3.232, 5.489, 23.634], [3.232, 8.298, 23.687], [8.492, 0.191, 21.677], [1.484, 5.441, 21.678], [10.234, 0.236, 23.634], [0.396, 5.718, 17.985], [10.161, 1.459, 20.086], [8.482, 2.719, 21.874], [9.721, 3.995, 18.119], [10.121, 8.737, 15.478], [8.537, 3.524, 15.533], [1.481, 7.969, 21.876], [4.578, 3.76, 18.545], [3.733, 4.572, 16.855], [3.23, 6.858, 22.162], [6.729, 6.858, 22.163], [1.482, 9.444, 23.262], [2.062, 9.495, 18.84], [5.42, 0.205, 15.019], [3.124, 2.926, 16.237], [4.986, 0.195, 21.676], [10.233, 3.047, 23.684], [8.482, 9.442, 23.262], [6.73, 3.048, 23.686], [1.484, 2.719, 21.873], [1.484, 4.193, 23.262], [8.542, 0.281, 19.536], [3.234, 3.047, 23.686], [6.638, 1.455, 20.025], [6.388, 2.8, 18.36], [6.731, 1.609, 22.161], [10.086, 6.178, 19.763], [10.471, 0.174, 13.641], [8.485, 4.193, 23.261], [5.056, 0.107, 19.555], [8.802, 0.566, 15.589], [6.86, 0.38, 16.308], [10.233, 1.606, 22.16], [4.983, 5.444, 21.676], [3.435, 6.708, 20.026], [6.928, 9.464, 19.518], [3.074, 7.707, 18.295], [3.558, 3.3, 13.45], [1.374, 7.324, 15.299], [6.495, 8.526, 12.833], [1.108, 7.513, 17.478], [3.714, 9.364, 14.349], [9.052, 7.76, 10.276], [7.13, 4.528, 17.484], [2.85, 0.704, 14.082], [7.13, 8.915, 16.636], [8.575, 7.26, 15.954], [0.775, 9.534, 17.191], [4.328, 2.008, 14.894], [2.474, 8.947, 16.009], [8.148, 9.093, 13.86], [1.241, 1.676, 13.658], [10.279, 5.914, 15.924], [2.29, 7.962, 13.432], [8.119, 1.559, 17.855]]}, "structure_after_r2SCAN": {"cell_angstrom": [10.5, 10.5, 29.0], "elements": "O O O O O Si Si O Si Si Si Si O O O O O O Si O O O Si O Si Si O Si Si O O O O O O Si O O O O Si O O O O Si Si Si O O O Si Si Si O O O O O O O Si O O O Si O O Si Si O O Hf O O O Hf Hf O O O O Hf O O Hf O O Hf O Hf O O O Hf O O O O O Hf Hf O O O O O O O Hf O O O O O O O Hf Hf Hf Hf O O O O O Hf O O Hf Hf O O Hf Hf O O Hf Hf O Hf Hf O O O Sc O Sc Sc O In O O O O Sc Sc In O O Sc O O O", "tags": "00011101110100101100001110110011101000110001010010101100001001111000111112211211212111211122221112222112222221121112112221112222221211211211122111111111111111111111", "positions_angstrom": [[0.65, 7.372, 8.764], [7.923, 1.244, 8.992], [8.606, 9.774, 5.98], [0.188, 2.891, 15.111], [3.658, 5.93, 13.124], [7.538, 7.101, 10.151], [7.054, 9.508, 6.422], [6.54, 8.139, 10.86], [8.267, 2.794, 9.343], [2.154, 6.484, 12.754], [3.577, 5.791, 7.354], [4.321, 6.28, 14.566], [9.646, 9.429, 8.287], [1.666, 3.479, 5.428], [0.892, 5.872, 13.618], [0.365, 2.667, 7.526], [8.472, 4.218, 12.767], [0.37, 3.393, 12.574], [6.63, 6.561, 7.158], [2.725, 1.775, 7.049], [2.504, 6.864, 6.755], [7.392, 6.573, 8.602], [0.47, 2.917, 11.041], [1.056, 1.391, 11.373], [4.44, 3.427, 12.142], [6.426, 0.661, 8.73], [5.566, 0.299, 10.019], [7.268, 4.34, 11.732], [10.016, 9.482, 6.719], [9.395, 3.806, 5.655], [9.676, 2.807, 10.119], [7.401, 5.82, 11.125], [4.961, 9.837, 12.471], [0.58, 0.2, 6.536], [4.638, 1.873, 11.719], [1.262, 1.297, 7.539], [8.175, 3.65, 7.968], [7.003, 2.709, 5.728], [7.22, 3.331, 10.451], [2.029, 6.165, 11.177], [0.353, 3.848, 6.379], [1.536, 0.612, 8.967], [5.041, 6.431, 7.446], [3.073, 10.316, 10.873], [3.737, 4.37, 6.609], [6.848, 4.395, 15.742], [5.783, 1.675, 6.038], [3.136, 2.977, 6.044], [5.894, 4.051, 12.549], [4.432, 2.27, 5.311], [3.013, 6.331, 15.584], [7.929, 3.869, 6.381], [2.608, 4.946, 10.265], [1.559, 0.113, 10.473], [6.676, 9.743, 7.995], [6.801, 7.912, 6.252], [5.627, 1.62, 7.672], [6.175, 0.134, 5.596], [6.422, 6.687, 19.859], [0.434, 5.36, 6.996], [0.163, 8.031, 6.302], [10.213, 8.476, 9.487], [0.581, 9.335, 10.568], [3.943, 4.285, 10.864], [5.07, 7.706, 14.328], [0.928, 6.899, 7.208], [2.892, 5.455, 8.786], [7.207, 5.324, 6.271], [4.556, 0.343, 11.268], [9.174, 9.946, 14.442], [1.504, 3.774, 10.176], [7.43, 5.814, 15.016], [9.836, 4.472, 14.16], [1.227, 0.222, 21.573], [9.972, 8.328, 23.583], [8.004, 6.863, 17.779], [6.203, 7.971, 18.196], [2.974, 1.639, 22.057], [5.127, 5.055, 15.332], [4.696, 6.52, 17.806], [6.476, 0.269, 23.528], [0.528, 1.189, 17.49], [9.972, 6.888, 22.06], [6.014, 2.826, 15.927], [6.511, 4.114, 19.82], [8.017, 5.371, 19.266], [4.723, 8.002, 21.77], [3.111, 1.339, 19.86], [1.257, 0.78, 19.405], [4.406, 9.003, 18.41], [4.724, 9.475, 23.158], [8.235, 5.474, 21.574], [2.974, 0.27, 23.53], [8.221, 8.0, 21.772], [9.541, 2.439, 16.753], [5.266, 1.011, 17.682], [1.967, 5.169, 17.914], [6.47, 8.328, 23.586], [4.723, 2.753, 21.766], [6.475, 5.518, 23.529], [4.724, 4.225, 23.157], [4.724, 5.453, 19.553], [9.387, 9.655, 18.394], [9.977, 5.519, 23.533], [2.974, 5.52, 23.531], [2.975, 8.33, 23.584], [8.235, 0.222, 21.574], [1.226, 5.472, 21.574], [9.976, 0.268, 23.531], [0.137, 5.763, 17.898], [9.909, 1.444, 19.98], [8.224, 2.751, 21.771], [9.477, 4.03, 18.032], [9.908, 8.774, 15.401], [8.334, 3.595, 15.459], [1.223, 8.0, 21.773], [4.34, 3.806, 18.433], [3.463, 4.596, 16.773], [2.972, 6.89, 22.059], [6.471, 6.889, 22.06], [1.224, 9.475, 23.159], [1.761, 9.54, 18.782], [5.206, 0.234, 14.966], [2.871, 2.945, 16.143], [4.729, 0.226, 21.573], [9.976, 3.078, 23.581], [8.224, 9.474, 23.159], [6.472, 3.079, 23.582], [1.227, 2.751, 21.769], [1.226, 4.224, 23.158], [8.277, 0.308, 19.431], [2.976, 3.078, 23.583], [6.389, 1.49, 19.922], [6.143, 2.843, 18.264], [6.473, 1.641, 22.058], [9.824, 6.223, 19.673], [10.244, 0.188, 13.544], [8.227, 4.224, 23.158], [4.813, 0.145, 19.454], [8.574, 0.593, 15.493], [6.641, 0.386, 16.241], [9.975, 1.637, 22.057], [4.725, 5.475, 21.572], [3.172, 6.746, 19.916], [6.654, 9.495, 19.429], [2.824, 7.769, 18.184], [3.451, 3.342, 13.39], [1.158, 7.381, 15.219], [6.333, 8.479, 12.767], [0.862, 7.55, 17.396], [3.53, 9.398, 14.311], [9.04, 7.725, 10.277], [6.904, 4.571, 17.412], [2.676, 0.736, 14.014], [6.876, 8.931, 16.542], [8.321, 7.318, 15.864], [0.487, 9.576, 17.13], [4.143, 2.045, 14.845], [2.25, 8.98, 15.955], [7.948, 9.078, 13.806], [1.04, 1.666, 13.631], [10.057, 5.954, 15.821], [2.123, 8.004, 13.354], [7.87, 1.594, 17.756]]}, "run_times": ["melt and quench of 2 cells with the learned potential PET-MAD, 64 runs (164 atoms): 2,433 to 5,319 s each on 4 vCPUs (AMD EPYC, Intel Xeon).", "r²SCAN relaxation, 126 runs (164 atoms): 102 to 1,076 s each on 16 vCPUs (AMD EPYC, Intel Xeon).", "HSE06 single point, 4 runs (164 atoms): 652 to 1,494 s each on 16 vCPUs (AMD EPYC, Intel Xeon)."]}